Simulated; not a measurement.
{"formula": "In4Sb3As", "space_group": "P-43m", "property": "orbital make-up of the electronic states", "method": {"name": "r²SCAN+rVV10, with Löwdin's projections of the states", "program": "our DFT code", "known_error": "In our tests on 61 crystals, our DFT code and VASP agreed within 0.05 eV on a centre and 1 point on a share nine times in ten, but another choice of orbitals often changes a share by 10 to 60% of itself, and typically moves a centre by 0.1 eV, or by 0.3 for an early metal's d and 0.7 for a metal's p."}, "notes": ["Our DFT code projects the states on free atoms' orbitals, made orthogonal by Löwdin's method, and our own script averages over energy, so counts and shares are approximate.", "A shell's centre is the mean energy of the middle 80% of its filled states, over all its element's atoms, and its marks are the means around their 10% and 90% points. Its count includes its share of the bonds, so a formally empty shell has one too.", "Energies are from the Fermi level, and states are counted down to −17 eV. A shell may have gaps between its marks, so its centre is a mean and needn't be a level. Weight in a distant band can pull a mark far out, and the centre too.", "Densities of states are of both spins, and are converged to about 5%, except beside narrow peaks and in dips. Those at the Fermi level are averaged over about 0.1 eV, so beside a steep edge they take in its tail.", "The rest of the states lies in shells that aren't named, such as most elements' outer s, or in no orbital, as between the atoms.", "These states are calculated without spin–orbit coupling, which would split In 5p and Sb 5p."], "caution": "The crystal's structure or ground state is in some doubt; see the notes after the results.", "structure": {"cell": {"a": 6.413}, "sites": [["In", "4e", 0.2413, 0.2413, 0.2413], ["Sb", "3c", 0, 0.5, 0.5], ["As", "1a", 0, 0, 0]], "relaxed_in": "r²SCAN+rVV10", "starting_structure": "an ordered model of a disordered alloy, made by putting other elements into a structure from the Materials Project or the Crystallography Open Database and relaxing it with the learned potential PET-OMat"}, "values": {"filled_shells": {"In 5s": {"electrons_per_atom": 1.1, "centre_eV": -5.93, "lower_mark_eV": -10.2, "upper_mark_eV": -3.3}, "In 5p": {"electrons_per_atom": 1.8, "centre_eV": null, "lower_mark_eV": null, "upper_mark_eV": -1.1}, "Sb 5s": {"electrons_per_atom": 1.5, "centre_eV": -9.3, "lower_mark_eV": -10.4, "upper_mark_eV": -5.8}, "Sb 5p": {"electrons_per_atom": 3.5, "centre_eV": -2.48, "lower_mark_eV": -5.6, "upper_mark_eV": -0.8}, "As 4s": {"electrons_per_atom": 1.5, "centre_eV": -10.92, "lower_mark_eV": -12.0, "upper_mark_eV": -7.5}, "As 4p": {"electrons_per_atom": 3.7, "centre_eV": -2.85, "lower_mark_eV": -5.6, "upper_mark_eV": -1.2}}, "states_at_the_fermi_level_per_eV_per_atom": 0.002, "mean_states_per_eV_per_atom_in_ranges_from_the_fermi_level": {"−1.5 to 0 eV": 0.42, "−0.3 to 0 eV": 0.089, "0 to 0.3 eV": 0.0, "0 to 1.5 eV": 0.069}, "shares_at_the_fermi_level_percent": {"Sb 5p": 66, "As 4p": 16, "In 5p": 13, "In 5s": 1, "Sb 5s": 1, "the rest": 2}, "states_at_the_fermi_level_per_eV_per_atom_of_its_element": {"In 5s": 0.0, "In 5p": 0.0, "Sb 5s": 0.0, "Sb 5p": 0.003, "As 4s": 0.0, "As 4p": 0.002}}, "ground_state": {"method": "r²SCAN+rVV10", "program": "our DFT code", "energy_above_hull_meV_per_atom": 15, "magnetic_order": "none"}, "notes_on_the_results": {"notes": ["Part of In 5p lies far down, among the s bands, which pull its lower mark down to −9.9 eV, and can pull its centre too, which comes out at −3.67 eV, so neither is given as a value.", "Within 1.5 eV of the Fermi level the density of states, per eV and atom and averaged over about 0.1 eV, is highest (0.69) at −1.35 eV. Unaveraged, it is under 0.002, as in a gap or a very light band, from about +0.01 to +0.36 eV.", "The remaining notes are on the crystal's structure and ground state.", "The ground state's bands, in r²SCAN+rVV10, touch or overlap only slightly, and that functional can close a real gap."]}, "run_times": {"this_property": ["Our DFT code, r²SCAN+rVV10 single point with density of states (8 atoms, 6×6×6 k-mesh, 10×10×10 k-mesh for the density of states): 49 s on 4 vCPUs (AMD EPYC)."]}}